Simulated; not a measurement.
{"formula": "Ta3Nb4Sn", "space_group": "P4/mmm", "property": "Mössbauer parameters", "of": {"nucleus": "119Sn"}, "method": {"name": "r²SCAN", "program": "dft", "known_error": "In our tests its isomer shifts missed 27 measured ones by 0.12 mm/s on average, and its splittings were typically a quarter off, and too large for tin(II)."}, "notes": ["The parameters are for atoms at rest. Velocities are for the γ ray of 23.87 keV. The splitting has the sign of eQVzz, for the excited level's tabulated quadrupole moment Q of −132 mb (Stone, IAEA, INDC(NDS)-0833, 2021).", "The isomer shift is against CaSnO₃ or SnO₂, from the density at the nucleus by a straight line that is fitted to the measured shifts of 27 sites. How well it ranks similar crystals hasn't been tested.", "Spin–orbit coupling is left out, which can move the gradients at and beside Ta and Sn. In our tests it moved some heavy elements' by next to nothing, and Bi's in Bi₂Se₃ by over half."], "values": {"sites": {"Sn": {"isomer_shift_mm_per_s": 1.4, "quadrupole_splitting_mm_per_s": -0.16, "Vzz_1e21_V_per_m2": 1.98, "asymmetry": 0, "Vzz_axis": "along c"}}}, "structure": {"cell": {"a": 4.722, "c": 6.62}, "sites": [["Ta", "1a", 0, 0, 0], ["Ta", "1b", 0, 0, 0.5], ["Ta", "1c", 0.5, 0.5, 0], ["Nb", "4i", 0, 0.5, 0.239], ["Sn", "1d", 0.5, 0.5, 0.5]], "relaxed_in": "r²SCAN", "starting_structure": "a calculated one from the Alexandria database"}, "ground_state": {"method": "r²SCAN", "program": "dft", "energy_above_hull_meV_per_atom": 93, "magnetic_order": "none"}, "notes_on_the_results": {"notes": ["By Löwdin's projections, Sn's valence shell holds 1.22 s and 3.03 p electrons, of which the p orbital along the axis of Vzz holds 0.98 electrons, and the two across it 1.02 each on average. These counts move charge from anions to cations, so they compare only between sites with like neighbours, and to about 0.03 electron. In our tests an imbalance of under 0.2 electron followed the gradient poorly. In a few test crystals an s electron was worth about +3.6 mm/s of shift, and a p electron −0.4."]}, "run_times": {"this_property": ["r²SCAN single point with electric field gradients (8 atoms, 2,592 k-points): 13 s on 16 vCPUs (AMD EPYC).", "r²SCAN single point with electric field gradients (8 atoms, 1,280 k-points): 25 s on 4 vCPUs (Intel Xeon).", "r²SCAN single point (8 atoms, 576 k-points): 19 s on 4 vCPUs (Intel Xeon).", "Together these used 6.4 vCPU-minutes."]}}